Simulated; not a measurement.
{"property": "core-level binding energies and their shifts (XPS)", "surface": "β-Si₃N₄(0001) with 6.0 Si–H and 6.0 NH per nm²", "species": "O3 (ozone), after a reaction on the surface. It is split into OH (with H from the slab, bonded to the surface's Si), O (bonded to the surface's Si) and O (bonded to the surface's N). Within the adsorbate 2 O–O bonds opened. Within the slab 1 Si–N and 1 Si–H bonds opened.", "structure_from": "r²SCAN+rVV10 in our DFT code relaxed it, after a search with a learned potential. That search was for the whole adsorbate and met this product on the way, so other products may lie lower, and the barrier to it wasn't calculated. In that functional it lies at -4.46 eV from the clean slab and the free adsorbate.", "series": ["Core levels of the products of the adsorption of oxidants on β-Si₃N₄(0001) with 6.0 Si–H and 6.0 NH per nm², changing the oxidant", "Core levels of the products of the adsorption of O3 on β-Si₃N₄(0001), changing how the surface is ended"], "slab": "The slab was cut from the bulk crystal, with five atomic planes. Its lowest layers are held at the bulk's places, and their cut bonds are capped with H. Its top was annealed with the learned potential PET-MAD-S 1.6, and r²SCAN+rVV10 then chose among several forms. Here its cell has 45 Si, 60 N, 36 H and 3 O in all, on 1.50 nm², which makes 0.67 of the added species per nm². The crystal's own narrow channels run straight through the slab, to its held back.", "definition": "A binding energy is the energy that takes one electron out of that atom's core shell, with the other electrons relaxed and the nuclei held, as in the main line of an X-ray photoelectron spectrum (XPS). It counts from the clean face's vacuum level, with the substrate's own lines held where they are on the clean face, as spectra are aligned in practice. A measured spectrum counts from the sample's Fermi level, and so lies several eV lower, so it's the distances between the lines here, the substrate's included, that compare with one. A shift is this line less the other, so that a positive one is a higher binding energy. Its initial-state part is the change in the depth of the shell's Kohn–Sham level without a hole, and its final-state part is the rest, which is negative where the hole is better screened. Satellites, multiplets and vibrations are left out.", "method": "Plane-wave PAW DFT in VASP 6.6.1, in r²SCAN, HSE06 and PBEsol, all on that one structure, with a cutoff of 450 eV, real-space projectors, Gaussian smearing of 0.05 eV, the Γ point, and the Coulomb kernel cut off across the vacuum. The PAW files are Si_GW, N_GW, H and O. Each energy is the difference of two self-consistent total energies, with and without the hole (ΔSCF). The hole is spherical and has no spin, and the rest of the core is frozen. The runs have no spin. The electron leaves the slab. Our own classical correction turns the thin slab, with a hole in every cell, into a thick solid with one hole. It treats the hole as a charge in a layered dielectric (after Komsa and Pasquarello, Phys. Rev. Lett. 110, 095505, 2013), whose permittivity is the slab's own answer to a field in r²SCAN. With a hole the bands' fillings are held, with few or no empty bands, so VASP's warnings of too few bands and of their order are expected. The energy is minimised until a step gains under 3 meV, or for at most 16 steps (twice, if those still gain over 30), in PBEsol from the ground state's orbitals, and then in each other functional from the last one's. That aims at the state which grows out of the ground state, though where the hole pulls an empty level down, electrons can drift into it. Charges are Bader's, from critic2, and count the hole's own. They're only a rough guide to a shift, since a hole makes its atom's basin swell, and the border between two atoms of one element moves easily. So a species' gain of Bader electrons overstates what the hole draws from the slab, most of all where its atom is bonded to the surface. A bond here is a distance within about 0.4 Å of the sum of two covalent radii.", "scale": "The calculation gives only differences, so each functional is made to match one measured line of each element, which no shift depends on: O 1s at 539.9 eV in H2O gas (as given by Ozaki et al., 2016); Si 2p3/2 at 107.1 eV in SiH4 gas (our estimate from the 107.3 eV that Ozaki et al., 2016 give for Si 2p, which we take for the doublet's centre); N 1s at 405.52 eV in NH3 gas (as given by Jana and Herbert, 2023).", "known_errors": "Our lab check was on OH, water and small molecules on oxides, half of them on TiO₂. r²SCAN missed 14 measured shifts between two lines of one element in one sample by 0.30 eV on average, or 11% of their mean size (HSE06 by 0.31 eV and PBEsol by 0.29 eV), and by 1.1 at most, and had the right sign in 14 of the 14 of 0.2 eV or more. It missed 4 distances between lines of unlike elements by 0.34 eV on average, or 0.16% (HSE06 by 0.26 eV and PBEsol by 0.53 eV), and by 0.5 at most. That met our own marks. It had no case like this one, with such a species on this sort of substrate, so these values' errors may be larger. On the molecules by which we chose the PAW files, r²SCAN's shifts differed on average from those of all-electron PySCF, whose whole core relaxes, by 0.03 eV for O (2%; 8 molecules; 0.05 eV in the final-state part alone), 0.18 eV for Si (7%; 6 molecules; 0.11 eV in the final-state part alone) and 0.04 eV for N (1%; 8 molecules; 0.02 eV in the final-state part alone). In tests on a few insulators and semiconductors, a line moved by 0.03 eV on average and 0.16 at most with the holes twice as far apart, at the same coverage (21 holes, in PBEsol); by 0.03 eV on average and 0.10 at most with a thicker slab (9 holes, in PBEsol); by 0.01 eV on average and 0.08 at most with a finer k-mesh (15 holes, in PBEsol); by 0.03 eV on average and 0.13 at most with a cutoff of 600 eV and exact projectors (9 holes, in r²SCAN). Between our thin slabs of one compound, the distance of the substrate's own lines from each other varies by up to about 0.4 eV (0.7 in SrTiO₃). No shift of a surface species from a free molecule was checked against measurements, and such a one also has the error of the face's vacuum level. The lines are for this coverage, and include the field of the species in the other cells. In three PBEsol tests outside metals, a quarter of the coverage moved a line by 0.14 to 0.37 eV, or 14 to 27% of the species' change to the vacuum level. A line also depends on its structure: bonds 0.02 Å shorter moved one molecule's Hf 4f by 0.22 eV.", "substrate": {"about": "Its own lines are of a hole on one atom near the clean slab's middle, which is only 3 Å under its outermost atoms, moved by their initial-state shifts to the mean of that element's atoms there.", "binding_energy_eV": {"Si 2p3/2": {"r²SCAN": 105.62, "HSE06": 105.61, "PBEsol": 105.51}, "N 1s": {"r²SCAN": 401.48, "HSE06": 401.49, "PBEsol": 401.62}}, "standard_deviation_of_those_atoms'_levels_in_r²SCAN_eV": {"Si": 0.02, "N": 0.11}, "electronic_permittivity_in_the_slab's_middle_in_r²SCAN": 4.1, "change_of_the_vacuum_level_from_the_clean_face's_in_r²SCAN_eV": 0.66}, "lines": [{"line": "O 1s", "atom": "O1", "which_is": "O, bonded to Si of the surface", "atoms_like_it_with_itself": 1, "bond_lengths_ang": {"surface Si": [1.61]}, "hydrogen_bonds": ["accepted from N, 2.07 Å from the H"], "height_over_the_clean_face's_outermost_heavy_atom_ang": 1.2, "doubt": "Its energy was slow to settle, probably as electrons drifted into a level that the hole pulls down. So every functional's value may include some or all of that transfer, and a measured line may be split, or lie higher. ", "binding_energy_eV": {"r²SCAN": 533.3, "HSE06": 533.17, "PBEsol": 533.51}, "shifts": [{"from": "free O3's O bonded to O", "eV": {"r²SCAN": -8.45, "HSE06": -8.59, "PBEsol": -8.26}, "initial-state_part_in_r²SCAN_eV": -4.88, "final-state_part_in_r²SCAN_eV": -3.57}], "in_r²SCAN": {"bader_charge_without_and_with_the_hole_e": [-1.19, -0.8], "species'_gain_of_bader_electrons_with_the_hole": 0.56, "correction_for_the_hole's_images_already_included_eV": 1.93}}, {"line": "O 1s", "atom": "O2", "which_is": "O in OH, bonded to H, and to Si of the surface", "atoms_like_it_with_itself": 1, "bond_lengths_ang": {"H": [0.97], "surface Si": [1.62]}, "hydrogen_bonds": ["donated to N, 1.92 Å from the H"], "height_over_the_clean_face's_outermost_heavy_atom_ang": 1.2, "binding_energy_eV": {"r²SCAN": 536.53, "HSE06": 536.5, "PBEsol": 536.5}, "shifts": [{"from": "free O3's O bonded to O", "eV": {"r²SCAN": -5.22, "HSE06": -5.26, "PBEsol": -5.27}, "initial-state_part_in_r²SCAN_eV": -3.76, "final-state_part_in_r²SCAN_eV": -1.46}], "in_r²SCAN": {"bader_charge_without_and_with_the_hole_e": [-1.47, null], "species'_gain_of_bader_electrons_with_the_hole": 0.21, "correction_for_the_hole's_images_already_included_eV": 1.98}}, {"line": "O 1s", "atom": "O3", "which_is": "O, bonded to N of the surface", "atoms_like_it_with_itself": 1, "bond_lengths_ang": {"surface N": [1.27]}, "height_over_the_clean_face's_outermost_heavy_atom_ang": 1.4, "doubt": "Its energy was slow to settle, probably as electrons drifted into a level that the hole pulls down. So every functional's value may include some or all of that transfer, and a measured line may be split, or lie higher. ", "binding_energy_eV": {"r²SCAN": 536.76, "HSE06": 537.21, "PBEsol": 536.83}, "shifts": [{"from": "free O3's O bonded to O", "eV": {"r²SCAN": -4.98, "HSE06": -4.54, "PBEsol": -4.94}, "initial-state_part_in_r²SCAN_eV": -1.46, "final-state_part_in_r²SCAN_eV": -3.52}], "in_r²SCAN": {"bader_charge_without_and_with_the_hole_e": [-0.33, -0.31], "species'_gain_of_bader_electrons_with_the_hole": 0.86, "correction_for_the_hole's_images_already_included_eV": 1.86}}, {"line": "Si 2p3/2", "atom": "Si4", "which_is": "surface Si bonded to H and 2 N, and to O of the species", "atoms_like_it_with_itself": 1, "bond_lengths_ang": {"H": [1.47], "N": [1.72, 1.76], "species O": [1.61]}, "height_over_the_clean_face's_outermost_heavy_atom_ang": -0.1, "binding_energy_eV": {"r²SCAN": 104.65, "HSE06": 104.63, "PBEsol": 104.58}, "shifts": [{"from": "the substrate's own line", "eV": {"r²SCAN": -0.97, "HSE06": -0.98, "PBEsol": -0.93}, "initial-state_part_in_r²SCAN_eV": -1.08, "final-state_part_in_r²SCAN_eV": 0.11}], "in_r²SCAN": {"bader_charge_without_and_with_the_hole_e": [3.0, 2.82], "correction_for_the_hole's_images_already_included_eV": 1.87}}, {"line": "N 1s", "atom": "N5", "which_is": "surface N bonded to 2 Si, and to O of the species", "atoms_like_it_with_itself": 1, "bond_lengths_ang": {"Si": [1.8, 1.81], "species O": [1.27]}, "height_over_the_clean_face's_outermost_heavy_atom_ang": 0.3, "doubt": "Its energy was slow to settle, probably as electrons drifted into a level that the hole pulls down. So every functional's value may include some or all of that transfer, and a measured line may be split, or lie higher. ", "binding_energy_eV": {"r²SCAN": 404.01, "HSE06": 404.17, "PBEsol": 404.11}, "shifts": [{"from": "the substrate's own line", "eV": {"r²SCAN": 2.53, "HSE06": 2.68, "PBEsol": 2.49}, "initial-state_part_in_r²SCAN_eV": 3.06, "final-state_part_in_r²SCAN_eV": -0.53}], "in_r²SCAN": {"bader_charge_without_and_with_the_hole_e": [-0.91, -0.91], "correction_for_the_hole's_images_already_included_eV": 1.91}}, {"line": "Si 2p3/2", "atom": "Si6", "which_is": "surface Si bonded to 3 N, and to O of the species", "atoms_like_it_with_itself": 1, "bond_lengths_ang": {"N": [1.71, 1.72, 1.8], "species O": [1.62]}, "height_over_the_clean_face's_outermost_heavy_atom_ang": -0.1, "binding_energy_eV": {"r²SCAN": 106.11, "HSE06": 106.18, "PBEsol": 105.94}, "shifts": [{"from": "the substrate's own line", "eV": {"r²SCAN": 0.48, "HSE06": 0.57, "PBEsol": 0.44}, "initial-state_part_in_r²SCAN_eV": 0.28, "final-state_part_in_r²SCAN_eV": 0.2}], "in_r²SCAN": {"bader_charge_without_and_with_the_hole_e": [3.1, 3.08], "correction_for_the_hole's_images_already_included_eV": 1.89}}], "agreement_of_the_functionals": {"shifts_whose_sign_they_agree_on": 6, "shifts_whose_sign_they_disagree_on": 0, "their_mean_span": "0.20 eV, or 5% of the shifts' mean size"}, "clean_face's_top_atoms'_binding_energies_in_r²SCAN_eV": ["Si bonded to H and 3 N, 0.1 Å deep: 105.55", "N bonded to H and 2 Si, 0.2 Å deep: 402.17", "Si bonded to 4 N, 1.6 Å deep: 105.75", "N bonded to 3 Si, 0.0 Å deep: 401.46", "N bonded to 3 Si, 1.6 Å deep: 401.50"], "structure": {"about": "In Å, with z along the outward normal. The atoms with lines are numbered, and the rest of the species and the slab's nearest atoms follow.", "cell_ang": [[13.158, 0.0, 0.0], [-6.579, 11.395, 0.0], [0.0, 0.0, 19.0]], "atoms": ["O1 0.00 0.00 0.00", "O2 -1.91 3.82 0.06", "O3 0.17 1.91 0.24", "Si4 -1.04 -0.16 -1.22", "N5 0.30 2.62 -0.81", "Si6 -0.98 3.80 -1.27", "H -2.66 4.42 -0.09", "H -1.89 -1.34 -0.99", "N 0.09 5.12 -1.39", "N -1.84 3.81 -2.76", "N -2.15 1.15 -1.43", "N -0.22 -0.24 -2.77", "Si 2.05 2.62 -1.27", "N -4.07 4.83 -1.33", "H -4.53 4.20 -0.69", "H 1.89 0.41 -0.73", "H 0.58 5.35 -0.53", "H -2.54 1.53 -0.58", "H 0.64 -2.24 -0.52", "H 2.62 3.33 -0.11", "N 2.44 0.98 -1.38", "N 0.26 -2.61 -1.39", "Si 0.67 -1.71 -2.79", "Si -3.57 3.97 -2.75", "Si -3.22 1.03 -2.75", "Si -0.88 3.74 -4.20", "N 2.40 3.38 -2.77", "Si 0.63 5.98 -2.76", "Si -0.56 0.73 -4.16", "Si -4.74 6.43 -1.30", "H -4.24 7.19 -0.14"]}, "run_times": ["the ground state of a slab in VASP, in PBEsol and then r²SCAN and then HSE06, with its answer to a field (144 atoms): 1,206 s on 16 vCPUs (Intel Xeon).", "a core hole of a slab in VASP, in PBEsol and then r²SCAN and then HSE06, 6 runs (144 atoms): 567 to 1,058 s each on 16 vCPUs (AMD EPYC, Intel Xeon).", "a core hole of a slab in VASP, in r²SCAN and then HSE06 (144 atoms): 1,038 s on 16 vCPUs (Intel Xeon)."]}